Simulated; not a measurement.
{"formula": "Cr2Pt9Ga", "space_group": "P4/mmm", "property": "relaxed structure and formation energy", "method": {"name": "r²SCAN", "program": "our DFT code", "known_error": "On magnetic metals in our tests, it missed measured formation enthalpies by 0.08 eV per atom and volumes by 2% on average. Its competing phases and elements may have used any of our builds. Put on one zero, their energies agreed within 0.13 meV per atom in nine of ten, but about one magnetic run in fifty ended in another state."}, "notes": ["A learned potential took the relaxation's first steps, and DFT finished it. No distortion of lower symmetry was looked for, except any that an order of spins or orbitals brings, so the crystal may be unstable against one.", "The values with spin–orbit coupling rest on a further run, with no atom moved and the spins started along c. All the others leave it out. In our tests on six compounds, our DFT code and VASP differed by 0.01 eV per atom on average in the coupling's effect on the formation energy.", "The hull is built from a list of measured and predicted phases of these elements, in the same method. Most of those were relaxed by a learned potential and then loosely by DFT, which in a few left the potential's cell as it was.", "In our tests the cohesive energies of 22 transition metals missed by 0.4 eV per atom on average, and a compound carries its elements' errors in proportion.", "The states at the Fermi level are averaged over about 0.1 eV.", "A label such as Pt1 counts that element's sites, in the structure's order.", "The formation energy is relative to antiferromagnetic bcc Cr, fcc Pt and α-Ga.", "Our list of phases has no other structure of this formula, so none was compared.", "r²SCAN puts the magnetic metals Cr, Fe and Co too low in energy beside many of their compounds, so one that has been made can seem unstable, most of all where that element is among its competing phases. In our tests, the formation energies of CoSb, Co₂P, Zr₂Co, HfCo₂, FeGe, FeSi and Cr₃Si lay about 0.1 to 0.2 eV per atom above measured ones, but those of Pt's alloys with Cr or Fe (CrPt₃, FePt, FePt₃ and Fe₃Pt) lay about as far below.", "r²SCAN can give a metal moments that are too large, or that the real one lacks, and can choose the wrong order."], "structure": {"cell": {"a": 3.9, "c": 11.71}, "sites": [["Cr", "2g", 0, 0, 0.3354], ["Pt", "1c", 0.5, 0.5, 0], ["Pt", "2e", 0, 0.5, 0.5], ["Pt", "2h", 0.5, 0.5, 0.3328], ["Pt", "4i", 0, 0.5, 0.1675], ["Ga", "1a", 0, 0, 0]], "relaxed_in": "r²SCAN", "before_relaxation": {"source": "a calculated one from the Alexandria database", "space_group": "P4/mmm", "cell": {"a": 3.924, "c": 11.79}, "sites": [["Cr", "2g", 0, 0, 0.3353], ["Pt", "1c", 0.5, 0.5, 0], ["Pt", "2e", 0, 0.5, 0.5], ["Pt", "2h", 0.5, 0.5, 0.3336], ["Pt", "4i", 0, 0.5, 0.1693], ["Ga", "1a", 0, 0, 0]]}}, "values": {"formation_energy_eV_per_atom": -0.377, "energy_above_hull_meV_per_atom": 6, "cohesive_energy_eV_per_atom": 5.45, "band_gap_eV": 0.0, "states_at_fermi_level_per_eV_per_atom": 1.05, "unenhanced_sommerfeld_coefficient_mJ_per_K2_per_mol_of_atoms": 2.48, "density_g_per_cm3": 17.99, "volume_Å3_per_atom": 14.84, "magnetic_order": "ferromagnetic", "kind_of_order_is_decided_in_this_method": true, "net_moment_μB_per_formula_unit": 5.94, "formation_energy_with_spin_orbit_eV_per_atom": -0.358, "band_gap_with_spin_orbit_eV": 0.0, "states_at_fermi_level_with_spin_orbit_per_eV_per_atom": 1.02, "dimensions_of_bonding": 3, "is_polar": false, "nearest_neighbours_Å": {"Cr–Pt": 2.74, "Pt–Pt": 2.75, "Pt–Ga": 2.76}, "neighbours": {"Cr": "12 Pt (4 at 2.74, 4 at 2.76 and 4 at 2.77 Å) [cuboctahedron]", "Pt1": "4 Ga at 2.76 Å and 8 Pt at 2.77 Å [cuboctahedron]", "Pt2": "4 Cr at 2.74 Å and 8 Pt at 2.76 Å [cuboctahedron]", "Pt3": "8 Pt (4 at 2.75 and 4 at 2.76 Å) and 4 Cr at 2.76 Å [cuboctahedron]", "Pt4": "8 Pt (2 at 2.75, 4 at 2.76 and 2 at 2.77 Å), 2 Ga at 2.77 Å and 2 Cr at 2.77 Å [cuboctahedron]", "Ga": "12 Pt (4 at 2.76 and 8 at 2.77 Å) [cuboctahedron]"}, "shortest_distances_of_other_pairs_Å": {"Cr–Cr": 3.85, "Ga–Ga": 3.9, "Cr–Ga": 3.93}, "lowest_mixture_of_other_formulas": [{"formula": "CrPt3", "space_group": "Pm-3m", "share_of_atoms": 0.667, "formation_energy_eV_per_atom": -0.334, "structure_is_from": "the Materials Project"}, {"formula": "Pt3Ga", "space_group": "P4/mbm", "share_of_atoms": 0.333, "formation_energy_eV_per_atom": -0.48, "structure_is_from": "the Materials Project"}], "energy_above_that_mixture_meV_per_atom": 6}, "run_times": {"relaxation_and_ground_state": ["The learned potential PET-OMat, first guess at the structure, which DFT may not use (12 atoms): 7 s on 4 vCPUs (Intel Xeon).", "Our DFT code, r²SCAN single point, 3 runs (12 atoms, spin-polarised): from 13 s (50 k-points) to 29 s (256 k-points, light settings) on 4 vCPUs (AMD EPYC), summing to 65 s.", "Our DFT code, r²SCAN single point, 15 runs (spin-polarised): from 8 s (24 atoms, 128 k-points, light settings) to 3.7 min (48 atoms, 256 k-points) on 16 vCPUs (AMD EPYC), summing to 9.5 min.", "Our DFT code, r²SCAN relaxation, 2 runs (spin-polarised): 33 s (12 atoms, 200 k-points, 5 steps) and 98 s (48 atoms, 60 k-points, 4 steps) on 16 vCPUs (AMD EPYC).", "Our DFT code, r²SCAN single point with band energies (12 atoms, 1,024 k-points, bands at 126 k-points, spin-polarised): 37 s on 16 vCPUs (AMD EPYC).", "Our DFT code, r²SCAN single point with density of states (12 atoms, 128 k-points, 1,024-point k-mesh for the density of states, spin-polarised): 17 s on 16 vCPUs (AMD EPYC).", "Our DFT code, r²SCAN+SOC single point with density of states (12 atoms, 128 k-points, 1,024-point k-mesh for the density of states): 45 s on 16 vCPUs (AMD EPYC).", "Together these used 3.6 vCPU-hours."]}}